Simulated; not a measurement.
{"formula": "Cu2InCrO4", "space_group": "P-3m1", "property": "magnetic ordering temperature, exchange couplings and magnons", "method": {"name": "r²SCAN+U (U = 1 eV on Cr) fit to collinear orders' energies, with a classical Monte Carlo", "program": "The DFT code and UppASD 6.0.2", "known_error": "On oxides and fluorides with a U it was mostly too low, and came within a quarter of the measured ordering temperature for 7 of 9 in our first test but only 1 of 11 in a second, where it gave 0.1 to 2 times the measured one, and it was far too high for a ferromagnetic iodide."}, "notes": ["These values belong to the calculated collinear order, which may well not be the real one, and another order would have others.", "The couplings are from the energies of collinear orders, with the relaxed crystal held. 14 runs were made, in cells of up to 32 atoms. The k-meshes have 80 to 225 points.", "The Curie–Weiss temperature is much rougher than an ordering temperature, and can have the wrong sign where couplings compete.", "A coupling's neighbours are the number of such pairs that an atom of its first site has, on average.", "With the same couplings, quantum spins S would have mean-field and Curie–Weiss temperatures (S + 1)/S times as large as these classical ones.", "With a U the couplings and magnons may still be too strong. Classical spins order too low, which can hide that in the temperature.", "The remaining notes are on the crystal's structure and ground state.", "r²SCAN binds monovalent Cu in oxides too weakly against divalent Cu and the metal, by about 0.1 eV for each Cu atom in our test against measurement. So it makes Cu₂O unstable against CuO and Cu, though the real one is stable.", "In our tests on oxides, the gap in r²SCAN with a U missed measured ones by 0.5 eV on average, and was about as often too wide as too narrow.", "r²SCAN+U can choose the wrong magnetic order, or give one to a crystal that really has none."], "caution": "Some of these results are doubtful; see the notes after them.", "structure": {"cell": {"a": 3.148, "c": 11.464}, "sites": [["Cu", "2d", "1/3", "2/3", 0.2597], ["In", "1a", 0, 0, 0], ["Cr", "1b", 0, 0, 0.5], ["O", "2d", "1/3", "2/3", 0.0993], ["O", "2d", "1/3", "2/3", 0.4186]], "relaxed_in": "r²SCAN+U (U = 1 eV on Cr)", "starting_structure": "a calculated one from the Open Quantum Materials Database"}, "values": {"curie_temperature_K": 47, "mean_field_temperature_K": 106, "curie_weiss_temperature_K": 106, "model_keeps_the_order": true, "magnon_bandwidth_meV": 27, "mean_spins_with_what_they_induce_μB": {"Cr": 3.0}, "chief_couplings": [{"pair": "Cr–Cr", "distance_Å": 3.15, "neighbours": 6, "J_meV": 4.8}, {"pair": "Cr–Cr", "distance_Å": 5.45, "neighbours": 6, "J_meV": 0.02}, {"pair": "Cr–Cr", "distance_Å": 6.3, "neighbours": 6, "J_meV": -0.24}, {"pair": "Cr–Cr", "distance_Å": 11.46, "neighbours": 2, "J_meV": -0.01}]}, "ground_state": {"method": "r²SCAN+U", "program": "dft", "energy_above_hull_meV_per_atom": 56, "magnetic_order": "ferromagnetic", "kind_of_order_is_decided_in_this_method": false}, "notes_on_the_results": {"notes": ["They are fitted to E = −Σ J e·e over pairs of unit vectors, so a positive J favours parallel spins. There are 4 couplings, out to 11.5 Å, which take in those of longer bonds. The fit misses the energies by 0.01 meV per spin, where those energies span 19 meV per spin.", "All of one atom's couplings add up to: Cr +27.4 meV.", "This order isn't quite stable in the model, but cooling it in UppASD finds nothing that is lower by a thousandth of its energy.", "In one direction its order has next to no stiffness, since its layers or chains are hardly coupled or since couplings cancel, and a lone layer or chain of such spins never quite orders. So the Monte Carlo's figure is only an estimate: the temperature at which the order spreads across the finite sample that was simulated, or across one of its layers. Whether and where the real crystal orders would depend on its anisotropy and on quantum fluctuations, which are left out.", "The magnons are from linear spin-wave theory without anisotropy, and some spins twist almost freely, at least in one direction, so no stiffness is given for the long waves.", "The remaining notes are on the crystal's structure and ground state.", "The magnetic order is undecided, since the lowest states are too close to rank with confidence.", "The gap depends on the order: in r²SCAN+U and on the same k-points, another state, with opposed spins and no net moment, has a gap that is 0.09 eV wider."]}, "run_times": {"this_property": ["r²SCAN+U single point, 14 runs (spin-polarised): from 17 s (16 atoms, 225 k-points) to 4.5 min (32 atoms, 84 k-points) on 4 vCPUs (Intel Xeon), summing to 33 min.", "UppASD, classical Heisenberg Monte Carlo temperature scan with the model's ground state and spin waves (1 spin and 10 couplings per cell, supercells of some thousands of spins): 27 s on 16 vCPUs (AMD EPYC).", "Together these used 2.3 vCPU-hours."]}}